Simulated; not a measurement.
{"formula": "HfZr8Co2", "space_group": "P-1", "property": "Bader charges", "method": {"name": "r²SCAN, with Bader's analysis of the density", "program": "our DFT code", "known_error": "In our tests on over 100 crystals, our DFT code's and VASP's mean charges of an element differed by 0.01 e in the median, and by about 0.3 e at most, in perchlorates, where our DFT code's match a calculation with all the electrons."}, "notes": ["Sites are numbered by element in the order of the structure's list, and are given only where an element's atoms differ by 0.05 e or more.", "A Bader charge is not an oxidation state: in a salt it's usually smaller, and in an alloy it also counts how the atoms share the space.", "Our own script averages the atoms' charges, and gives any maximum of the density on a bond between two like atoms of a non-metal or metalloid to those atoms.", "Electrons between the atoms, as in an electride, count as an atom's unless the density has a maximum there.", "The values leave out spin–orbit coupling.", "The remaining notes are on the crystal's structure and ground state.", "r²SCAN puts the magnetic metals Cr, Fe and Co too low in energy beside many of their compounds, so one that has been made can seem unstable, most of all where that element is among its competing phases."], "structure": {"cell": {"a": 5.517, "b": 6.069, "c": 7.826, "alpha": 111.01, "beta": 107.29, "gamma": 93.52}, "sites": [["Hf", "1a", 0, 0, 0], ["Zr", "2i", 0.2309, 0.0762, 0.4427], ["Zr", "2i", 0.2438, 0.3563, 0.8588], ["Zr", "2i", 0.2559, 0.5172, 0.3268], ["Zr", "2i", 0.3592, 0.8278, 0.7658], ["Co", "2i", 0.3148, 0.7674, 0.1316]], "relaxed_in": "r²SCAN", "starting_structure": "a calculated one from the Alexandria database"}, "values": {"mean_charges_e": {"Hf": 0.08, "Zr": 0.51, "Co": -2.09}, "charges_of_unlike_sites_e": {"Zr1": 0.54, "Zr2": 0.61, "Zr3": 0.26, "Zr4": 0.65}, "mean_basin_volumes_Å3": {"Hf": 21.7, "Zr": 20.5, "Co": 21.7}}, "ground_state": {"method": "r²SCAN", "program": "our DFT code", "energy_above_hull_meV_per_atom": 110, "magnetic_order": "none"}, "run_times": {"this_property": ["Our DFT code, r²SCAN single point with Bader charges (11 atoms, 384 k-points): 31 s on 16 vCPUs (AMD EPYC)."]}}